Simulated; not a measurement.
{"fragment": "CCHCH2CHCCHCH2CO", "formula": "C8H7O", "face": "Pt(111)", "about": "Part of a network of reactions for the thermal atomic layer deposition of Pt on itself. The slab was cut from the crystal at rev-vdW-DF2's lattice (a = 3.954 Å), and is 6.8 Å thick, with its lowest 50% of atoms held. In rev-vdW-DF2's tests of this slab with Cl, CO and an adatom, a finer k-mesh than the energies' moved an energy of adsorption by up to 0.02 eV (1.5%), a wider cell (where the site was the same) by 0.03 eV (1.7%), and more held layers by 0.04 eV (2.7%), where the percentages are of those energies' mean size.", "method": "Plane-wave PAW DFT. rev-vdW-DF2 made the structures and vibrations, from starts that learned potentials proposed, and r²SCAN+rVV10, optB88-vdW and RPBE are single points on those structures. optB88-vdW is close kin to rev-vdW-DF2, so their agreement shows little, and RPBE has no dispersion, so it binds large fragments too weakly. A star marks what is adsorbed. Each fragment is alone in its cell on a clean face, where a film that grows is crowded and rough. Energies are electronic, with no zero-point energy unless they say so. The slab is Pt76, with its lowest 38 atoms held, in a cell of 1.29 nm² by 25 Å, with a dipole correction. Its k-mesh is 2×2 shifted for structures and 3×3 shifted for energies, which are extrapolated from a Gaussian smearing of 0.2 eV. Each energy had a search for lower electronic states. rev-vdW-DF2's also tested for a magnet, and the other methods have spin only where it found one. Free molecules and solids were relaxed in rev-vdW-DF2 too, in cells and meshes of their own, and each method has one cutoff for them and the slab. Atoms count as bonded within 1.22 times the sum of their covalent radii plus 0.1 Å, and hollows of different stacking aren't told apart. Wavenumbers are with the slab held still, so by the reduced mass the stretch of a bond to one of its atoms is too low, by up to about half where that atom is much the lighter.", "search": "The learned potential PET-MAD relaxed 112 starts, which were made by docking it at random sites. It then tried 96 changes to the lowest. Another learned potential relaxed 144 more starts. DFT relaxed 4 of the proposed structures.", "known_errors": ["Against 9 binding energies of H, O and small molecules on Ru, Rh and Ir, derived from measurements, the mean absolute error was 0.33 eV (29% of the mean size) in rev-vdW-DF2, 0.49 (43%) in r²SCAN+rVV10, 0.33 (29%) in optB88-vdW and 0.29 (25%) in RPBE. In rev-vdW-DF2, all of them were too strong. RPBE's error is mostly that of NH₃ and two alkanes, which it binds too weakly or not at all. In rev-vdW-DF2, 7 differences between them of over 0.2 eV (0.61 on average) were 25% off, and 100% had the right sign. So rev-vdW-DF2 missed our pass mark (0.2 eV and 25%, with differences under 50% off and 85% right in sign). Trends between faces are barely tested. No measured case had a halogen, a precursor or a large ligand, or was on Mo or a compound.", "A random 75 early fragments were searched again, about three times as hard and from another seed. In rev-vdW-DF2 that found a state over 0.1 eV lower (3% of a mean formation energy) in 6 of them, by at most 0.8 eV. The larger ones among them had had about 50 to 65 starts on PET-MAD, where later ones have 112."], "first_starts_that_became_something_else_on_PET-MAD": {"cyclo[C(CHCH2CO)CCHCH2CH]*": 3, "cyclo[C(CHCH2CHC)C(O)CH2CH]*": 3, "CCHCH2CHCCHCHCO* + H*": 2, "cyclo[C(O)CH(CH2CHC)CCHCH2]*": 1, "others": 1}, "formation_energy_eV": {"reaction": "8 CH4(g) + H2O(g) → CCHCH2CHCCHCH2CO* + 13.5 H2(g)", "rev-vdW-DF2": 7.43, "r²SCAN+rVV10": 7.96, "optB88-vdW": 7.57, "RPBE": 10.67, "range": "3.24 eV, 39% of their mean size (0.53 eV without RPBE)", "signs": "agree"}, "in_rev-vdW-DF2": {"bonded": "C to 3 Pt; C to 1 Pt (×4); C to 2 Pt", "bonds_to_the_slab_Å": {"C1–Pt(s)": [1.97, 1.99, 2.13], "C2–Pt(s)": [2.18], "C7–Pt(s)": [2.09], "C9–Pt(s)": [2.04, 2.26], "C10–Pt(s)": [2.12], "C15–Pt(s)": [1.99]}, "own_bonds_Å": {"C1–C2": 1.42, "C2–C4": 1.51, "C4–C7": 1.53, "C7–C9": 1.47, "C9–C10": 1.44, "C10–C12": 1.51, "C12–C15": 1.52, "C15–O16": 1.2}, "bader_charge_e": -0.2, "bader_charges_e": {"C1": -0.24, "C2": -0.03, "C4": 0.06, "C7": -0.03, "C9": -0.14, "C10": -0.03, "C12": 0.04, "C15": 0.93, "O16": -1.06}, "work_function_eV": {"clean": 5.95, "with_it": 4.92}, "d_band_centre_of_the_bonded_atoms_when_clean_eV": -2.18, "largest_move_of_a_slab_atom_Å": 0.31, "wavenumbers_cm-1": "60 116 133 217 234 292 329 344 369 388 421 440 464 467 540 566 607 643 738 818 851 853 897 908 943 981 992 1022 1106 1151 1163 1180 1191 1253 1266 1328 1355 1364 1378 1403 1702 2851 2901 2941 2948 2964 2972 3030", "poses_and_their_eV_above_it_on_the_structures_mesh": [["C to 3 Pt; C to 1 Pt (×4); C to 2 Pt", 0.0], ["C to 3 Pt; C to 1 Pt (×4); C to 2 Pt", 0.04], ["C to 3 Pt; C to 1 Pt (×3); C to 2 Pt (×2); O to 1 Pt", 0.25]], "structure_Å": "C1 0.00 0.00 1.17; C2 -0.58 0.92 2.08; H3 -1.49 0.60 2.60; C4 0.21 2.00 2.77; H5 0.51 1.63 3.78; H6 -0.45 2.86 2.95; C7 1.47 2.49 2.06; H8 1.92 3.32 2.63; C9 2.45 1.46 1.69; C10 3.80 1.52 2.20; H11 4.00 2.44 2.77; C12 4.55 0.35 2.79; H13 4.29 0.26 3.86; H14 5.64 0.54 2.72; C15 4.32 -1.01 2.14; O16 4.18 -2.01 2.79; Pt(s) 1.77 0.16 0.27; Pt(s) -0.64 -1.54 0.13; Pt(s) -1.05 1.46 0.03; Pt(s) 1.27 3.10 0.07; Pt(s) 4.01 1.93 0.12; Pt(s) 4.31 -0.98 0.15"}, "run_times": ["a search for a fragment's poses with the learned potential PET-MAD (92 atoms): 1,130 s on 16 vCPUs (AMD EPYC).", "relaxations with a learned potential, and not DFT (92 atoms): 29 s on one shared H100.", "rev-vdW-DF2 relaxation of a slab, 5 runs (76 to 92 atoms): 85 to 284 s each on 16 vCPUs (AMD EPYC, Intel Xeon).", "rev-vdW-DF2 single point on a slab, with a search for lower electronic states, 3 runs (76 to 92 atoms): 26 to 876 s each on 16 vCPUs (AMD EPYC, Intel Xeon).", "r²SCAN+rVV10 single point on a slab, with a search for lower electronic states, 2 runs (76 to 92 atoms): 201 to 345 s each on 16 vCPUs (AMD EPYC).", "optB88-vdW single point on a slab, with a search for lower electronic states, 2 runs (76 to 92 atoms): 80 to 106 s each on 16 vCPUs (AMD EPYC).", "RPBE single point on a slab, with a search for lower electronic states, 2 runs (76 to 92 atoms): 88 to 119 s each on 16 vCPUs (Intel Xeon).", "rev-vdW-DF2 force constants of an adsorbate by finite differences in the DFT code, 3 runs (92 atoms): 606 to 3,242 s each on 16 vCPUs (AMD EPYC, Intel Xeon)."]}